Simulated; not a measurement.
{"formula": "Ca3PdSi3", "space_group": "Cmcm", "property": "plasma frequency and Fermi velocity", "method": {"name": "r²SCAN", "program": "The DFT code and BoltzTraP2 26.3.1", "known_error": "In our tests on 28 metals, its plasma frequencies missed the measured ones by 13% in the median and were mostly too high, most of all in the magnets Fe and FeSn, at 1.7 and 2.6 times the measured."}, "notes": ["BoltzTraP2 interpolated the bands from 949 irreducible k-points. The sums over the Fermi surface are at 300 K, without spin–orbit coupling. The plasma frequency is Drude's, unscreened. All electrons are taken to have one mean free path λ, which isn't calculated. Correlations that make electrons heavier are left out."], "structure": {"cell": {"a": 4.234, "b": 10.673, "c": 13.274}, "sites": [["Ca", "4c", 0, 0.0123, 0.25], ["Ca", "8f", 0, 0.276, 0.6038], ["Pd", "4a", 0, 0, 0], ["Si", "4c", 0, 0.3104, 0.25], ["Si", "8f", 0, 0.4346, 0.0909]], "relaxed_in": "r²SCAN", "starting_structure": "a calculated one from the Alexandria database"}, "values": {"plasma_frequency_eV": 1.78, "rms_fermi_velocity_1e5_m_per_s": 2.96, "resistivity_times_mean_free_path_1e-16_ohm_m2": 49.5, "lowest_plasma_frequency_eV": 1.07, "highest_plasma_frequency_eV": 2.29, "resistivity_times_mean_free_path_along_best_axis_1e-16_ohm_m2": 31.3, "resistivity_times_mean_free_path_along_worst_axis_1e-16_ohm_m2": 106}, "ground_state": {"method": "r²SCAN", "program": "dft", "energy_above_hull_meV_per_atom": 43, "magnetic_order": "none"}, "notes_on_the_results": {"notes": ["The plasma frequency is 2.29 eV along a, 1.76 along c and 1.07 along b, with a root mean square of 1.78. On their own k-mesh, these sums have 0.30 states per eV and atom at the Fermi level.", "The resistivity times λ is 31.3 × 10⁻¹⁶ Ω m² along a, 51.9 along c and 106 along b, with a harmonic mean of 49.5."]}, "run_times": {"this_property": ["r²SCAN single point with band energies, 7 runs (14 atoms, 180 k-points): from 11 s (bands at 60 k-points) to 36 s (bands at 320 k-points) on 16 vCPUs (Intel Xeon), summing to 2.9 min.", "BoltzTraP2, band interpolation and Boltzmann transport, 4 runs (14 atoms, 7 bands): from 3 s (147 irreducible k-points) to 6 s (949 irreducible k-points) on 4 vCPUs (Intel Xeon), summing to 16 s.", "Together these used 47 vCPU-minutes."]}}